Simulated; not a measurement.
{"formula": "Tl2TeS3", "space_group": "Pnma", "property": "spin–orbit splittings at the band edges", "method": {"name": "r²SCAN with spin–orbit coupling", "program": "dft", "known_error": "In our tests on 11 semiconductors with no atom heavier than tellurium, r²SCAN's split-off energies were typically 5% under the measured ones (in Carrier and Wei, arXiv:cond-mat/0403409), while its gaps are usually too narrow, and its spin splittings have had only one test against measurement (Sakano et al., arXiv:1205.3005)."}, "notes": ["The bands, and so the gap, were made self-consistent with spin–orbit coupling, with no atom moved.", "The crystal has an inversion, which with time reversal keeps every level twofold, so no band's spins are split.", "Coordinates of k are in the reciprocal axes of the conventional cell.", "The remaining notes are on the crystal's structure and ground state.", "The gap in r²SCAN+rVV10 is typically 20 to 30% too narrow, by our tests.", "With spin–orbit coupling a gap in r²SCAN+rVV10 is usually too narrow, so it needn't be nearer the real one than the gap without."], "structure": {"cell": {"a": 8.087, "b": 13.494, "c": 5.981}, "sites": [["Tl", "8d", 0.1771, 0.079, 0.1879], ["Te", "4c", 0.3886, 0.25, 0.7433], ["S", "4c", 0.4241, 0.25, 0.3477], ["S", "8d", 0.0566, 0.1096, 0.6684]], "relaxed_in": "r²SCAN+rVV10", "starting_structure": "a calculated one from the Materials Project"}, "values": {"r²SCAN_gap_without_the_coupling_eV": 1.39, "r²SCAN_gap_with_the_coupling_eV": 1.29, "valence_top_at": "Γ", "conduction_bottom_at": "near k = (0, 0, 0.39)", "valence_spin_splitting_meV": 0, "valence_spin_splitting_coefficient_α_eV_Å": 0, "conduction_spin_splitting_meV": 0, "conduction_spin_splitting_coefficient_α_eV_Å": 0}, "measured": ["Measured: smallest direct gap 1.61 eV (UV/Vis/NIR absorption)."], "ground_state": {"method": "r²SCAN+rVV10", "program": "dft", "energy_above_hull_meV_per_atom": 0, "magnetic_order": "none"}, "notes_on_the_results": {"notes": ["Without the coupling, neither edge is a threefold level that lies clear of the other bands, so no split-off energy is given."]}, "run_times": {"this_property": ["r²SCAN single point (24 atoms, 18 k-points): 20 s on 4 vCPUs (AMD EPYC).", "r²SCAN single point (24 atoms, 60 k-points): 11 s on 16 vCPUs (AMD EPYC).", "r²SCAN single point with band energies, 2 runs (24 atoms, 18 k-points): 20 s (bands at 43 k-points) and 23 s (bands at 81 k-points) on 16 vCPUs (AMD EPYC).", "r²SCAN+SOC single point with band energies (24 atoms, 18 k-points, with a search for the band edges over many further k-points): 24 s on 16 vCPUs (AMD EPYC).", "Together these used 22 vCPU-minutes."]}}